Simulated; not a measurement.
{"formula": "Cs3SiS3", "space_group": "C2/m", "property": "spin–orbit splittings at the band edges", "method": {"name": "r²SCAN with spin–orbit coupling", "program": "dft", "known_error": "In our tests on 11 semiconductors with no atom heavier than tellurium, r²SCAN's split-off energies were typically 5% under the measured ones (in Carrier and Wei, arXiv:cond-mat/0403409), while its gaps are usually too narrow, and its spin splittings have had only one test against measurement (Sakano et al., arXiv:1205.3005)."}, "notes": ["The bands, and so the gap, were made self-consistent with spin–orbit coupling, with no atom moved.", "The crystal has an inversion, which with time reversal keeps every level twofold, so no band's spins are split.", "Coordinates of k are in the reciprocal axes of the conventional cell.", "The remaining notes are on the crystal's structure and ground state.", "The gap in r²SCAN+rVV10 is typically 20 to 30% too narrow, by our tests."], "structure": {"cell": {"a": 9.227, "b": 13.295, "c": 8.512, "beta": 115.41}, "sites": [["Cs", "4e", 0.25, 0.25, 0], ["Cs", "4h", 0, 0.1738, 0.5], ["Cs", "4i", 0.2681, 0, 0.3135], ["Si", "4i", 0.3915, 0, 0.8539], ["S", "4i", 0.1608, 0, 0.8607], ["S", "8j", 0.0898, 0.3681, 0.2828]], "relaxed_in": "r²SCAN+rVV10", "starting_structure": "a calculated one, made by putting other elements into a structure from the Materials Project or the Crystallography Open Database and relaxing it with the learned potential PET-OMat"}, "values": {"r²SCAN_gap_without_the_coupling_eV": 2.94, "r²SCAN_gap_with_the_coupling_eV": 2.93, "valence_top_at": "near k = (0.23, 1, −0.02)", "conduction_bottom_at": "near k = (0.12, 0, 0.21)", "valence_spin_splitting_meV": 0, "valence_spin_splitting_coefficient_α_eV_Å": 0, "conduction_spin_splitting_meV": 0, "conduction_spin_splitting_coefficient_α_eV_Å": 0}, "ground_state": {"method": "r²SCAN+rVV10", "program": "dft", "energy_above_hull_meV_per_atom": 0, "magnetic_order": "none"}, "notes_on_the_results": {"notes": ["Without the coupling, neither edge is a threefold level that lies clear of the other bands, so no split-off energy is given."]}, "run_times": {"this_property": ["r²SCAN single point (14 atoms, 3×3×3 k-mesh): 11 s on 4 vCPUs (Intel Xeon).", "r²SCAN single point (14 atoms, 84 k-points): 16 s on 16 vCPUs (Intel Xeon).", "r²SCAN single point with band energies, 3 runs (14 atoms, 3×3×3 k-mesh): from 5 s (bands at 30 k-points) to 19 s (bands at 50 k-points) on 16 vCPUs, summing to 41 s.", "r²SCAN single point with band energies (14 atoms, 3×3×3 k-mesh, bands at 10 k-points): 21 s on 4 vCPUs (Intel Xeon).", "r²SCAN+SOC single point with band energies (14 atoms, 3×3×3 k-mesh, with a search for the band edges over many further k-points): 13 s on 16 vCPUs (Intel Xeon).", "Together these used 21 vCPU-minutes."]}}